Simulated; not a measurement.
{"formula": "BaCu4As2", "space_group": "R-3m", "property": "surface energy and work function", "of": {"face": "(0 0 0 1)", "termination": "Cu, with Cu at 0.83 Å and As at 1.33 Å beneath it as cut"}, "method": {"name": "r²SCAN on a slab", "program": "dft", "known_error": "In our r²SCAN tests, work functions were 0.2 eV too low on average and up to 0.7 (37 faces of 16 crystals), and five elements' mean surface energies within 21% of measurement; compounds' are untested."}, "notes": ["Those differ slightly, which adds to the error of any difference between the runs, and can by itself fail a check.", "The surface stress is rough: in our test on one face of a metal, it went from 0.8 to 1.9 N/m with the mesh and the thickness.", "The cut breaks 26.3 Cu–Cu (2.66 to 2.76 Å) and 13.2 Cu–As (2.43 Å) bonds per nm², for the two new faces together.", "The slab is bare and stoichiometric. A learned potential (PET-OMat) chose its cut and starting positions, from which r²SCAN relaxed it. A reconstruction may have been missed, and no other thickness was tried.", "The remaining notes are on the crystal's structure and ground state.", "A real form can lie above another if it is made at high pressure or temperature. DFT can also misrank two forms, as r²SCAN puts rutile above anatase, and hcp Co above bcc."], "caution": "Some of these results are doubtful; see the notes after them.", "values": {"surface_energy_J_per_m2": 0.84, "work_function_eV": 4.02, "tensile_surface_stress_averaged_over_directions_N_per_m": -0.3, "outer_atoms_move_out_from_slab_middle_A": {"Cu": -0.44}}, "structure": {"cell": {"a": 4.189, "c": 24.705}, "sites": [["Ba", "3a", 0, 0, 0], ["Cu", "6c", 0, 0, 0.1445], ["Cu", "6c", 0, 0, 0.4442], ["As", "6c", 0, 0, 0.2428]], "relaxed_in": "r²SCAN", "starting_structure": "a measured one from the Crystallography Open Database", "slab": {"atoms": 14, "thickness_A": 16.5, "surface_cell": {"a": 4.19, "b": 4.19, "gamma": 120.0}}}, "ground_state": {"method": "r²SCAN", "program": "dft", "energy_above_hull_meV_per_atom": 47, "magnetic_order": "none"}, "notes_on_the_results": {"notes": ["Another cut of this face, which the learned potential puts about as low or lower, wasn't calculated to the end or failed a check.", "The remaining notes are on the crystal's structure and ground state.", "Another structure of this formula, one from Alexandria in space group Cmmm, lies 29 meV per atom below the crystal."]}, "run_times": {"this_property": ["The learned potential PET-OMat, first guess at the structure, which DFT may not use (7 atoms): 11 s on 4 vCPUs (AMD EPYC).", "The learned potential PET-OMat, screening and relaxations of candidate slabs, 3 runs (at most 112 atoms): from 70 s (1 face) to 6.9 min (14 faces) on 16 vCPUs (AMD EPYC), summing to 9.3 min.", "r²SCAN relaxation in a fixed cell, 4 runs (cell with vacuum): from 10 s (14 atoms, 81 k-points, 4 steps) to 90 s (28 atoms, 45 k-points, 11 steps) on 16 vCPUs (AMD EPYC), summing to 3.1 min.", "r²SCAN single point, 3 runs: from 52 s (28 atoms, 78 k-points, cell with vacuum) to 73 s (28 atoms, 91 k-points, cell with vacuum) on 16 vCPUs (AMD EPYC), summing to 3.1 min.", "r²SCAN single point, 4 runs: from 33 s (14 atoms, 169 k-points, cell with vacuum) to 2.1 min (7 atoms, 1,729 k-points) on 4 vCPUs (AMD EPYC), summing to 5.0 min.", "r²SCAN single point (28 atoms, 104 k-points, cell with vacuum): 2.3 min on 16 vCPUs (AMD EPYC).", "Together these used 5.1 vCPU-hours.", "These runs were for 4 cuts of its faces together."]}}